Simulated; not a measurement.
{"formula": "Rb2KWS4", "space_group": "I-4", "property": "effective masses", "method": {"name": "r²SCAN+rVV10 without spin–orbit coupling or phonons, as the bare bands' conductivity masses, averaged over each edge's carriers at 300 K", "program": "The DFT code and BoltzTraP2 26.3.1", "known_error": "Our tests don't cover masses that fail their checks, or that are from a gap under 0.1 eV."}, "notes": ["Carrier masses, by BoltzTraP2 on the DFT code's bands in r²SCAN+rVV10 without spin–orbit coupling, whose gap is 0.10 eV. They are averaged over the carriers in all of a band edge's valleys at 300 K, with one relaxation time. The figures in these notes are only a guide, and aren't given as values.", "The remaining notes are on the crystal's structure and ground state.", "The magnetic orders were compared without spin–orbit coupling, which is strong on W, and can change which is lowest.", "r²SCAN+rVV10 can choose the wrong magnetic order, or give one to a crystal that really has none."], "caution": "Some of these results are doubtful; see the notes after them.", "structure": {"cell": {"a": 8.008, "c": 8.172}, "sites": [["Rb", "2a", 0, 0, 0], ["Rb", "2c", 0, 0.5, 0.25], ["K", "2b", 0, 0, 0.5], ["W", "2d", 0, 0.5, 0.75], ["S", "8g", 0.1604, 0.3247, 0.6048]], "relaxed_in": "r²SCAN+rVV10", "starting_structure": "a calculated one from the Alexandria database"}, "values": {"electron_mass_mₑ": null, "hole_mass_mₑ": null}, "ground_state": {"method": "r²SCAN+rVV10", "program": "dft", "energy_above_hull_meV_per_atom": 94, "magnetic_order": "antiferromagnetic"}, "notes_on_the_results": {"notes": ["Electrons: 1.10 mₑ in the ab plane and 2.08 along c, with a harmonic mean of 1.30. Their density-of-states mass, with all bands and valleys, is 1.26 mₑ. At the edge's own wavevector, the next band of its spin lies 0.58 eV higher. Among the states within 0.1 eV of the edge, that vertical distance falls to about 0.42 eV.", "Holes: 5.49 mₑ in the ab plane and 12.3 along c, with a harmonic mean of 6.74. Their density-of-states mass, with all bands and valleys, is 7.30 mₑ. At the edge's own wavevector, the next band of its spin lies 2.37 eV lower. Among the states within 0.1 eV of the edge, that vertical distance falls to about 2.27 eV.", "The magnetic cell is twice as large as the crystal's primitive cell. That folds the bands, so the next band can be the same one, brought from another wavevector.", "With a gap under 0.1 eV the masses are unsure, since a slight error in the levels could close it, or change a light mass greatly.", "The remaining notes are on the crystal's structure and ground state.", "Calculated moments can open a gap as narrow as this crystal's in one that is really a metal, as r²SCAN's do in TaSe₂, though a real gap may also be wider."]}, "run_times": {"this_property": ["r²SCAN+rVV10 single point with band energies, 5 runs (16 atoms, 180 k-points, spin-polarised): from 21 s (bands at 20 k-points) to 1.8 min (bands at 320 k-points) on 16 vCPUs (Intel Xeon), summing to 5.9 min.", "BoltzTraP2, band interpolation and Boltzmann transport (16 atoms, 6 bands, 303 irreducible k-points): 2 s on 4 vCPUs (Intel Xeon).", "Together these used 95 vCPU-minutes."]}}